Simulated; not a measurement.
{"material": "amorphous Zn₀.₉Ti₀.₁O₁.₁ on monolayer MoS₂", "family": "amorphous insulators on monolayer channels", "design": {"channel": "MoS2", "host": "Zn", "guest": "Ti", "share": 0.1, "nitrogen": 0}, "what": "one cell of amorphous Zn₀.₉Ti₀.₁O₁.₁", "formula": "Ti6Zn58O70", "method": "Quenched from the melt with the learned potential PET-MAD, which also gave the vibrations, and relaxed with its cell in r²SCAN (our DFT code). The gap with vibrations is from one snapshot, so its difference from the gap at rest is noisy. A gap is at Γ. It passes over one filled level for every 20 anions, and up to as many empty ones that are spread over fewer than ten atoms. The optical permittivity is from r²SCAN in VASP.", "check_against_measurements": {"summary": "This method failed its check, against 20 barriers for holes by photoemission on MoS₂ and WS₂ of one or more layers. A change of insulator was 1.31 eV off (root mean square), where 0.5 was allowed and predicting no change gives 1.28. The values were 1.0 eV off, and the worst, one each of TiO₂ and ZnO, 2.5 eV. Three changes of channel on silica were 0.95 eV off, against 0.57. Six conduction edges by internal photoemission were from 0.4 eV too low to 1.4 eV too high. These figures are from before hydrogen was tethered to the anions in the melt. The channel's gap, which the barrier for electrons subtracts, is unchecked, as are the density, the permittivity and the bonds.", "properties": {}}, "caveats": ["By our own rule, a cell is partly crystallised if its cations' strongest Bragg peak is over half a perfect crystal's. Glassy ones have 0.15 to 0.4 of it, and some lie between.", "The hybrid's gaps of these glasses can miss those of real films by about 2 eV either way. Silica's is 9.9 eV against a measured 8.9 (Afanas'ev and Stesmans, 2000)."], "quench_ps": 15.9, "partly_crystallised": false, "density_g_cm3": 5.203, "optical_permittivity_zz": 4.257, "gap_ev": {"r2scan": 1.716, "hse06": 2.924, "dielectric_dependent_pbe0": 3.504, "dielectric_dependent_pbe0_with_vibrations": 3.329}, "cations": {"Ti": {"anions_around": 4.833, "median_bond_angstrom": 1.872}, "Zn": {"anions_around": 4.069, "median_bond_angstrom": 1.991}}, "largest_force_left_ev_angstrom": 0.049, "structure_from_learned_potential": {"lattice_angstrom": [[11.841, 0.0, 0.0], [0.0, 11.841, 0.0], [0.0, 0.0, 11.841]], "sites_fractional": [["O", 0.7879, 0.2437, 0.5275], ["Zn", 0.9211, 0.7003, 0.1605], ["O", 0.4105, 0.8736, 0.6314], ["O", 0.8574, 0.9914, 0.554], ["Zn", 0.7008, 0.7532, 0.7675], ["O", 0.9065, 0.4081, 0.1752], ["Zn", 0.1677, 0.1107, 0.1821], ["Zn", 0.3401, 0.5869, 0.6634], ["Zn", 0.2454, 0.8667, 0.5855], ["O", 0.2017, 0.0808, 0.0248], ["Zn", 0.1198, 0.0287, 0.8794], ["O", 0.8935, 0.7437, 0.5145], ["O", 0.8996, 0.8686, 0.1671], ["O", 0.0353, 0.7329, 0.8239], ["Zn", 0.7298, 0.6162, 0.9558], ["O", 0.659, 0.7498, 0.6096], ["Zn", 0.8557, 0.4854, 0.7243], ["Zn", 0.1963, 0.2427, 0.9646], ["Zn", 0.5772, 0.0904, 0.6906], ["O", 0.2298, 0.0231, 0.3055], ["Zn", 0.0912, 0.5057, 0.7446], ["O", 0.1448, 0.4495, 0.2397], ["Ti", 0.0329, 0.7882, 0.4509], ["O", 0.2032, 0.79, 0.4433], ["Zn", 0.7263, 0.3702, 0.1072], ["O", 0.7254, 0.1073, 0.7713], ["Zn", 0.026, 0.5356, 0.4848], ["O", 0.6651, 0.5145, 0.0588], ["Zn", 0.3968, 0.9169, 0.7955], ["O", 0.0316, 0.6551, 0.3653], ["O", 0.0571, 0.8584, 0.6006], ["O", 0.9982, 0.9112, 0.3744], ["Zn", 0.0511, 0.4548, 0.1063], ["Zn", 0.4455, 0.3379, 0.7397], ["O", 0.4481, 0.92, 0.9564], ["Zn", 0.7526, 0.6751, 0.4729], ["Zn", 0.9455, 0.254, 0.1295], ["Zn", 0.5391, 0.5405, 0.4315], ["Zn", 0.2865, 0.6452, 0.4314], ["O", 0.4153, 0.6516, 0.0515], ["Zn", 0.1374, 0.6109, 0.2559], ["Zn", 0.8375, 0.0379, 0.1503], ["O", 0.7095, 0.4247, 0.6685], ["Zn", 0.2663, 0.8537, 0.2982], ["Zn", 0.4034, 0.0419, 0.2979], ["Zn", 0.4124, 0.5856, 0.8993], ["O", 0.4348, 0.8862, 0.3555], ["O", 0.3342, 0.2823, 0.6329], ["O", 0.4948, 0.4376, 0.856], ["O", 0.804, 0.0518, 0.315], ["O", 0.5428, 0.6314, 0.2954], ["Zn", 0.2307, 0.1167, 0.4432], ["O", 0.8171, 0.6137, 0.2473], ["O", 0.0611, 0.3152, 0.0184], ["O", 0.4086, 0.1106, 0.4479], ["Zn", 0.2504, 0.7079, 0.0695], ["O", 0.7255, 0.0097, 0.0378], ["Zn", 0.7406, 0.2607, 0.6954], ["Zn", 0.2716, 0.1327, 0.6901], ["Zn", 0.4249, 0.1559, 0.8837], ["Zn", 0.5633, 0.8022, 0.3029], ["Zn", 0.6925, 0.3796, 0.5105], ["O", 0.2618, 0.2478, 0.2035], ["Zn", 0.5264, 0.3451, 0.983], ["O", 0.9974, 0.9611, 0.9612], ["O", 0.8631, 0.7148, 0.9997], ["O", 0.7054, 0.8162, 0.3898], ["O", 0.2403, 0.468, 0.7046], ["Zn", 0.9475, 0.282, 0.5017], ["O", 0.0265, 0.1375, 0.4739], ["O", 0.9953, 0.0632, 0.7198], ["O", 0.2846, 0.6789, 0.259], ["Zn", 0.0538, 0.9139, 0.1045], ["Zn", 0.996, 0.6242, 0.9469], ["O", 0.0674, 0.6273, 0.099], ["O", 0.1968, 0.032, 0.5829], ["Zn", 0.7434, 0.8423, 0.0437], ["O", 0.4774, 0.63, 0.7509], ["Ti", 0.0191, 0.0119, 0.5787], ["O", 0.5713, 0.176, 0.9489], ["Zn", 0.9442, 0.7344, 0.6733], ["O", 0.6486, 0.768, 0.9204], ["O", 0.8401, 0.8437, 0.7561], ["O", 0.9313, 0.4208, 0.4167], ["O", 0.8149, 0.2619, 0.0155], ["O", 0.7143, 0.3722, 0.2743], ["O", 0.8898, 0.3055, 0.7637], ["O", 0.7526, 0.5958, 0.7983], ["Zn", 0.4019, 0.221, 0.1233], ["O", 0.0746, 0.329, 0.6091], ["Zn", 0.7492, 0.0995, 0.4647], ["O", 0.5413, 0.3074, 0.1373], ["Zn", 0.3164, 0.9665, 0.0479], ["Zn", 0.9274, 0.3424, 0.9174], ["Zn", 0.8317, 0.8817, 0.3197], ["O", 0.2344, 0.2839, 0.4345], ["O", 0.2502, 0.6574, 0.9085], ["O", 0.5605, 0.2504, 0.6611], ["Ti", 0.2133, 0.3763, 0.5697], ["O", 0.166, 0.1771, 0.8109], ["O", 0.7145, 0.527, 0.4353], ["O", 0.2309, 0.9047, 0.8326], ["O", 0.984, 0.4893, 0.8652], ["O", 0.3564, 0.2707, 0.9677], ["Zn", 0.9197, 0.841, 0.8969], ["Zn", 0.7324, 0.1473, 0.9306], ["Ti", 0.1882, 0.7574, 0.8105], ["O", 0.2352, 0.7157, 0.674], ["Zn", 0.725, 0.8853, 0.5432], ["O", 0.2092, 0.8579, 0.1254], ["Ti", 0.2559, 0.3666, 0.2999], ["Zn", 0.4709, 0.9642, 0.5035], ["Zn", 0.5169, 0.7786, 0.0171], ["O", 0.4226, 0.6187, 0.5191], ["O", 0.4343, 0.0585, 0.1421], ["O", 0.4184, 0.0743, 0.7508], ["Zn", 0.5607, 0.0311, 0.0411], ["Zn", 0.4982, 0.736, 0.6153], ["Zn", 0.9686, 0.0746, 0.3399], ["O", 0.1992, 0.5028, 0.4744], ["Zn", 0.4648, 0.2432, 0.5215], ["O", 0.9947, 0.109, 0.1819], ["Zn", 0.5453, 0.3615, 0.2855], ["Zn", 0.6093, 0.5219, 0.7526], ["Zn", 0.8352, 0.003, 0.7238], ["O", 0.5372, 0.37, 0.4463], ["Ti", 0.8282, 0.4682, 0.3084], ["Zn", 0.4149, 0.5883, 0.2042], ["O", 0.3869, 0.4428, 0.2777], ["Zn", 0.6628, 0.624, 0.183], ["Zn", 0.029, 0.2282, 0.7375], ["O", 0.6247, 0.7892, 0.1476], ["O", 0.622, 0.0179, 0.5476], ["O", 0.9798, 0.5677, 0.6405]]}, "structure_after_r2scan": {"lattice_angstrom": [[11.557, 0.129, 0.133], [0.129, 11.86, 0.006], [0.133, 0.006, 12.11]], "sites_fractional": [["O", 0.7909, 0.2436, 0.5289], ["Zn", 0.9208, 0.7023, 0.1542], ["O", 0.4125, 0.879, 0.6336], ["O", 0.8623, 0.9953, 0.5552], ["Zn", 0.6983, 0.7526, 0.7711], ["O", 0.9096, 0.3992, 0.1787], ["Zn", 0.1721, 0.1099, 0.1821], ["Zn", 0.3423, 0.5845, 0.6605], ["Zn", 0.2478, 0.868, 0.5856], ["O", 0.1999, 0.0815, 0.0251], ["Zn", 0.1188, 0.0324, 0.8801], ["O", 0.8899, 0.7503, 0.524], ["O", 0.8893, 0.8682, 0.1636], ["O", 0.0334, 0.732, 0.82], ["Zn", 0.734, 0.6158, 0.955], ["O", 0.6623, 0.7484, 0.6152], ["Zn", 0.8547, 0.4828, 0.7205], ["Zn", 0.1947, 0.242, 0.9643], ["Zn", 0.5786, 0.0902, 0.6914], ["O", 0.2289, 0.0223, 0.3054], ["Zn", 0.0928, 0.5051, 0.7451], ["O", 0.1414, 0.4521, 0.2442], ["Ti", 0.0335, 0.7889, 0.4533], ["O", 0.2042, 0.7929, 0.4475], ["Zn", 0.7211, 0.3663, 0.1094], ["O", 0.7258, 0.1127, 0.773], ["Zn", 0.0248, 0.5334, 0.488], ["O", 0.6703, 0.5148, 0.058], ["Zn", 0.3974, 0.9191, 0.7963], ["O", 0.0311, 0.6544, 0.3758], ["O", 0.0569, 0.8646, 0.5995], ["O", 0.9951, 0.8997, 0.3627], ["Zn", 0.0537, 0.4524, 0.1102], ["Zn", 0.445, 0.3404, 0.7338], ["O", 0.4461, 0.9171, 0.9551], ["Zn", 0.7543, 0.6707, 0.481], ["Zn", 0.9461, 0.2458, 0.1257], ["Zn", 0.5412, 0.5405, 0.4295], ["Zn", 0.2883, 0.6455, 0.4326], ["O", 0.408, 0.6486, 0.0509], ["Zn", 0.1346, 0.6134, 0.2591], ["Zn", 0.8195, 0.0403, 0.161], ["O", 0.7062, 0.4291, 0.6615], ["Zn", 0.2639, 0.8535, 0.2998], ["Zn", 0.4086, 0.039, 0.2958], ["Zn", 0.4082, 0.5856, 0.8978], ["O", 0.4353, 0.8857, 0.3584], ["O", 0.3353, 0.2793, 0.6284], ["O", 0.4915, 0.436, 0.8524], ["O", 0.7994, 0.0492, 0.3207], ["O", 0.5422, 0.6261, 0.2926], ["Zn", 0.2311, 0.1177, 0.4401], ["O", 0.8238, 0.6097, 0.2431], ["O", 0.0593, 0.3157, 0.0206], ["O", 0.4147, 0.1107, 0.441], ["Zn", 0.2402, 0.7085, 0.0647], ["O", 0.7246, 0.0114, 0.0391], ["Zn", 0.7393, 0.2645, 0.6941], ["Zn", 0.2727, 0.1336, 0.6887], ["Zn", 0.4202, 0.1609, 0.8844], ["Zn", 0.5643, 0.7952, 0.305], ["Zn", 0.6929, 0.38, 0.508], ["O", 0.2621, 0.2466, 0.2071], ["Zn", 0.5215, 0.3472, 0.9805], ["O", 0.9941, 0.9627, 0.9579], ["O", 0.8678, 0.7146, 0.9981], ["O", 0.7042, 0.8106, 0.3946], ["O", 0.2447, 0.4643, 0.7002], ["Zn", 0.9531, 0.2794, 0.4958], ["O", 0.0328, 0.1328, 0.4654], ["O", 0.9952, 0.0704, 0.7191], ["O", 0.2828, 0.6817, 0.2675], ["Zn", 0.0455, 0.9269, 0.103], ["Zn", 0.0054, 0.6249, 0.9468], ["O", 0.0753, 0.6257, 0.0993], ["O", 0.2021, 0.0362, 0.5818], ["Zn", 0.7426, 0.8429, 0.047], ["O", 0.4744, 0.633, 0.7518], ["Ti", 0.0242, 0.0179, 0.582], ["O", 0.5683, 0.176, 0.9488], ["Zn", 0.9437, 0.7348, 0.6757], ["O", 0.6501, 0.768, 0.9239], ["O", 0.837, 0.847, 0.7586], ["O", 0.9357, 0.4191, 0.4148], ["O", 0.8149, 0.2605, 0.0157], ["O", 0.7132, 0.3742, 0.2741], ["O", 0.8854, 0.3143, 0.7691], ["O", 0.7531, 0.5932, 0.8003], ["Zn", 0.406, 0.2202, 0.123], ["O", 0.0732, 0.3259, 0.6075], ["Zn", 0.7491, 0.0993, 0.4708], ["O", 0.5436, 0.3124, 0.1333], ["Zn", 0.3139, 0.9627, 0.0502], ["Zn", 0.9255, 0.3479, 0.9203], ["Zn", 0.8278, 0.8758, 0.3175], ["O", 0.2355, 0.2853, 0.4335], ["O", 0.2472, 0.6599, 0.9049], ["O", 0.5623, 0.2499, 0.6561], ["Ti", 0.2149, 0.3746, 0.5665], ["O", 0.1669, 0.1793, 0.8129], ["O", 0.7178, 0.527, 0.4331], ["O", 0.2281, 0.9062, 0.8281], ["O", 0.9938, 0.4891, 0.8712], ["O", 0.3546, 0.2752, 0.974], ["Zn", 0.9179, 0.8431, 0.8954], ["Zn", 0.7346, 0.1478, 0.9301], ["Ti", 0.1882, 0.7597, 0.8059], ["O", 0.2367, 0.717, 0.672], ["Zn", 0.7358, 0.8802, 0.5453], ["O", 0.2029, 0.8579, 0.125], ["Ti", 0.2544, 0.366, 0.3002], ["Zn", 0.4741, 0.9641, 0.5014], ["Zn", 0.5137, 0.7744, 0.02], ["O", 0.4263, 0.6222, 0.5208], ["O", 0.4323, 0.0562, 0.1414], ["O", 0.4189, 0.0769, 0.7564], ["Zn", 0.5565, 0.0289, 0.0332], ["Zn", 0.4982, 0.738, 0.6172], ["Zn", 0.9709, 0.0647, 0.3391], ["O", 0.2025, 0.5035, 0.4773], ["Zn", 0.4689, 0.2408, 0.5172], ["O", 0.9925, 0.0997, 0.1816], ["Zn", 0.5434, 0.3652, 0.2831], ["Zn", 0.6078, 0.525, 0.7515], ["Zn", 0.8352, 0.0045, 0.7227], ["O", 0.536, 0.3702, 0.4436], ["Ti", 0.8323, 0.4658, 0.3065], ["Zn", 0.4123, 0.5902, 0.2025], ["O", 0.3856, 0.4428, 0.2741], ["Zn", 0.6663, 0.6207, 0.1811], ["Zn", 0.0282, 0.2334, 0.739], ["O", 0.6212, 0.7858, 0.1482], ["O", 0.6246, 0.0141, 0.5526], ["O", 0.98, 0.5668, 0.6423]]}, "run_times": ["r²SCAN and HSE06 on the channel in our DFT code, 2 runs (3 to 12 atoms): 8 to 30 s each on 16 vCPUs (AMD EPYC, Intel Xeon).", "melt, quench and vibrations of the glass with PET-MAD, 6 runs (134 atoms): 3,195 to 3,720 s each on 4 vCPUs (AMD EPYC).", "r²SCAN relaxation of the glass in our DFT code, 6 runs (134 atoms): 201 to 1,244 s each on 16 vCPUs (AMD EPYC).", "levels of the glass in our DFT code, once with HSE06 and twice with dielectric-dependent PBE0, 6 runs (134 atoms): 561 to 861 s each on 16 vCPUs (AMD EPYC).", "melt and quench of the film with PET-MAD, 16 runs (159 atoms): 2,853 to 3,255 s each on 4 vCPUs (AMD EPYC).", "relaxation of the sheet on the film with PET-MAD and D3, 16 runs (195 atoms): 641 to 997 s each on 4 vCPUs (AMD EPYC).", "r²SCAN+rVV10 relaxation of the stack in our DFT code, 16 runs (195 atoms): 71 to 270 s each on 16 vCPUs (AMD EPYC, Intel Xeon)."]}